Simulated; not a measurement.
{"formula": "Rb3RhCl7", "space_group": "P4/mbm", "property": "magnetic ordering temperature, exchange couplings and magnons", "method": {"name": "r²SCAN+rVV10 fit to collinear orders' energies, with a classical Monte Carlo", "program": "The DFT code and UppASD 6.0.2", "known_error": "On insulators in our tests, it came within a quarter of the measured ordering temperature for 8 of 17, and was mostly too high."}, "notes": ["The couplings are from the energies of collinear orders, with the relaxed crystal held. 9 runs were made, in cells of up to 44 atoms. The k-meshes have 24 to 45 points.", "The Curie–Weiss temperature is much rougher than an ordering temperature, and can have the wrong sign where couplings compete.", "With the same couplings, quantum spins S would have mean-field and Curie–Weiss temperatures (S + 1)/S times as large as these classical ones.", "The remaining notes are on the crystal's structure and ground state.", "Without a U, the gap in r²SCAN+rVV10 of a compound with moments on an open d shell can be several times too narrow.", "r²SCAN+rVV10 can choose the wrong magnetic order, or give one to a crystal that really has none."], "caution": "Some of these results are doubtful; see the notes after them.", "values": {"neel_temperature_K": null}, "structure": {"cell": {"a": 9.612, "c": 6.754}, "sites": [["Rb", "2a", 0, 0, 0], ["Rb", "4h", 0.1772, 0.6772, 0.5], ["Rh", "2d", 0, 0.5, 0], ["Cl", "2b", 0, 0, 0.5], ["Cl", "4g", 0.1723, 0.6723, 0], ["Cl", "8k", 0.3809, 0.8809, 0.2427]], "relaxed_in": "r²SCAN+rVV10", "starting_structure": "a calculated one from the Alexandria database"}, "ground_state": {"method": "r²SCAN+rVV10", "program": "dft", "energy_above_hull_meV_per_atom": 44, "magnetic_order": "antiferromagnetic"}, "notes_on_the_results": {"notes": ["The fit is too poor for any of the figures below to be given as a value. Such a misfit comes from couplings of more than two spins, from orbitals that are filled differently in different orders, or from longer couplings than could be fitted.", "They are fitted to E = −Σ J e·e over pairs of unit vectors, so a positive J favours parallel spins. There are 2 couplings, out to 6.8 Å, which take in those of longer bonds. The fit misses the energies by 0.74 meV per spin, where those energies span 11 meV per spin. The spins are Rh 1.0 μB, by the orders' net moments.", "The chief couplings in meV, each with the first atom's number of such neighbours and how their spins lie: Rh–Rh −4.80 (2 at 6.75 Å, opposed), +0.56 (4 at 6.80 Å, parallel).", "All of one atom's couplings add up to: Rh +11.9 meV. In such a sum each counts as positive where it favours this order. In the model, parallel spins lie 9.6 meV per spin above this order, with the structure held.", "In the model this order is stable against every small turn, so no spiral, canting or other order lies lower.", "In a classical Monte Carlo (UppASD) it orders at 24 K, against 46 K in mean field. The Curie–Weiss temperature is −28 K for these classical spins.", "Magnons, by UppASD's linear spin-wave theory without anisotropy: their band is 28 meV wide, and long waves travel at 20 km/s in the fastest direction and 6.8 in the slowest.", "The remaining notes are on the crystal's structure and ground state.", "The ground state leaves out spin–orbit coupling, which is strong on Rh, and can change or remove the moments, and with them the order and any gap."]}, "run_times": {"this_property": ["r²SCAN+rVV10 single point, 9 runs (spin-polarised): from 13 s (22 atoms, 45 k-points) to 51 s (44 atoms, 24 k-points) on 16 vCPUs (Intel Xeon), summing to 3.8 min.", "UppASD, classical Heisenberg Monte Carlo temperature scan with the model's ground state and spin waves (4 spins and 12 couplings per cell, supercells of some thousands of spins): 16 s on 16 vCPUs (AMD EPYC).", "Together these used 65 vCPU-minutes."]}}